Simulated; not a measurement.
{"material": "amorphous SiO₂/largely crystalline HfO₂ with an oxide layer of 75% Ac and 25% Eu", "family": "dipole layers between amorphous silica and largely crystalline hafnia", "design": {"dopant": "Eu", "codopant": "Ac", "share": 75}, "added_cations_1e14_per_cm2": {"Ac": 5.44, "Eu": 1.81}, "method": "Learned potentials made this structure. NEP89 quenched the two films, and PET-MAD relaxed them, and then, with every mass set to 25 u, melted the middle of the stack at 5000 K, held it at 3200 K for 4.5 ps, cooled it to 1400 K in 9 ps and then to 100 K, and relaxed it. r²SCAN in VASP at 420 eV (PAW, Γ point, dipole correction) then relaxed it for up to 12 steps, towards 0.12 eV/Å. Atoms tagged 0 stayed where the potentials put them, and those tagged 2 moved as one body. A threshold shift is the vacuum step of a blank, which is the same stack with a layer of HfO₂, less this stack's. The learned potential is poor for open 4f shells, so it melted Y in place of Eu, and only the DFT relaxation tells the two apart. There Eu is trivalent, with its 4f electrons held in the core, so their levels are left out of the gap. Our DFT code has no PAW file of Eu, Gd or Yb with 4f in the core, so VASP calculated these cells. The undoped ones are our DFT code's.", "check_against_measurements": "This method missed its check: for six elements, differences between mean shifts were 0.32 V off, where 0.25 was allowed and predicting no change gives 0.44. That supports a large change's direction, and not its size. The other quantities are unchecked. No measured shift was compared for Ac. No measured shift was compared for Eu.", "limits": "There is no silicon channel, gate metal or fixed charge, and the layer was put at the interface by hand. The potentials have no explicit long-range electrostatics. PET-MAD's energies favour large dipoles more than r²SCAN's do, so it probably exaggerates differences between layers. The slab's free faces can set its gap. The melt's height is fixed by an assumed volume for each oxide, which the added thickness mostly repeats.", "note": "This is one small glass. Its step scatters from glass to glass by 0.6 to 1.2 V, depending on the layer, so only the mean of many is a prediction. A state's shares are of its weight inside VASP's PAW spheres, and another division would give other shares.", "zero_of_the_shifts": "The blank only adds HfO₂ to HfO₂, which should shift nothing, yet its vacuum step lies 0.26 ± 0.05 V from that of the stack with no layer, for an unknown cause. So the zero of these shifts is unsure by about that much, and those from the blank were mostly more negative than the measured ones.", "threshold_shift_of_all_cells_V": {"mean": -0.591, "standard_error": 0.068, "cells": 127, "mean_from_the_stack_with_no_layer": -0.326}, "r2SCAN": {"vacuum_step_hafnia_less_silica_eV": -0.343, "slab_gap_eV": 3.935, "highest_filled_state_shares": {"Si": 0.0, "O": 0.91, "Hf": 0.05, "Eu": 0.03, "Ac": 0.02}, "lowest_empty_state_shares": {"Si": 0.17, "O": 0.44, "Hf": 0.06, "Eu": 0.05, "Ac": 0.29}, "threshold_shift_V": -1.589, "largest_force_left_eV_per_angstrom": 0.145, "dopants": {"Ac": {"effective_coordination_number": 5.45, "oxygen_bond_angstrom": 2.549, "share_of_its_oxygens_on_Si": 0.29, "share_of_its_oxygens_on_Hf": 0.67}, "Eu": {"effective_coordination_number": 4.37, "oxygen_bond_angstrom": 2.234, "share_of_its_oxygens_on_Si": 0.22, "share_of_its_oxygens_on_Hf": 0.44}}, "Si_O_Si_bridges": 43, "oxygens_on_one_Si": 10, "O_O_bonds": 0}, "structure_from_the_learned_potentials": {"cell_angstrom": [10.5, 10.5, 30.0], "elements": "Si O O O O Si Si O O O Si O Si O O Si Si O Si Si O O O O O O O Si O O Si O O O O O O O Si O Si Si O O Si O Si O O O O Si O O O O Si O O O Si O O Si O O Si O O Si Si Si O Hf Hf O O O O O O O O Hf O Hf O O O O O Hf O Hf O Hf O O O O O Hf Hf O O Hf Hf O O O O O Hf Hf O O O O Hf Hf O O O O Hf Hf O O O O Hf Hf O O Hf Hf O Hf Hf O O O Hf O O Eu O O Ac O Ac O O O O Ac O O Eu Ac Ac O O Ac", "tags": "00000101101101110010101010110010110000110110010101101101111000011010010022122212111111222121212112212111221211122211112212211211122222211221221111111111111111111111", "positions_angstrom": [[2.89, 8.423, 5.929], [7.888, 6.806, 6.277], [8.286, 2.009, 7.256], [9.665, 8.575, 5.781], [4.387, 8.602, 5.354], [8.368, 4.935, 12.526], [6.776, 9.222, 8.81], [5.808, 2.128, 10.69], [4.456, 5.176, 12.607], [8.072, 8.752, 7.947], [9.707, 8.564, 11.387], [2.004, 5.061, 13.531], [1.938, 3.24, 6.996], [6.683, 10.183, 10.108], [0.417, 3.032, 14.382], [8.31, 6.547, 9.734], [1.843, 8.073, 8.47], [3.144, 2.26, 6.516], [0.481, 4.604, 14.019], [1.388, 6.0, 6.471], [6.475, 2.732, 14.536], [4.971, 0.527, 5.764], [2.998, 7.219, 12.309], [1.742, 9.541, 5.572], [7.961, 5.57, 11.049], [8.966, 5.626, 8.465], [9.567, 7.448, 10.221], [10.484, 1.464, 14.742], [0.643, 9.047, 7.929], [0.4, 2.81, 6.692], [9.882, 1.087, 10.296], [2.182, 4.626, 6.233], [2.81, 9.822, 11.952], [0.256, 0.936, 16.265], [7.006, 9.18, 5.519], [5.868, 2.868, 6.208], [1.496, 6.551, 8.002], [10.315, 5.756, 6.173], [2.135, 8.425, 11.616], [6.954, 7.608, 9.674], [8.16, 8.385, 6.352], [7.637, 2.116, 13.618], [8.803, 1.472, 14.586], [10.125, 0.452, 6.301], [8.85, 5.644, 6.842], [2.84, 2.372, 10.926], [0.329, 9.528, 6.391], [0.612, 8.282, 12.194], [4.987, 1.571, 8.268], [0.321, 1.794, 11.339], [2.116, 8.186, 10.026], [9.874, 1.693, 7.273], [9.755, 9.992, 10.655], [8.118, 3.337, 12.638], [2.157, 7.042, 5.494], [7.113, 0.918, 12.567], [7.009, 1.086, 10.942], [2.324, 4.985, 10.876], [9.963, 5.122, 12.851], [5.635, 9.435, 7.684], [4.702, 1.822, 6.675], [6.578, 3.609, 8.57], [3.113, 8.473, 7.546], [2.949, 5.574, 12.247], [8.569, 8.383, 12.521], [1.97, 3.516, 8.581], [2.763, 3.658, 9.989], [10.328, 1.296, 8.758], [8.047, 4.34, 6.378], [5.381, 2.811, 9.281], [7.188, 3.207, 7.1], [5.518, 9.542, 6.07], [3.537, 2.112, 22.819], [0.036, 0.642, 24.212], [10.347, 4.499, 20.491], [7.032, 2.112, 22.823], [5.281, 4.599, 24.588], [5.287, 7.04, 24.639], [8.663, 6.649, 17.044], [5.288, 9.849, 24.585], [6.989, 9.226, 18.676], [6.297, 3.237, 18.187], [1.656, 3.488, 20.924], [6.818, 10.196, 20.428], [5.31, 8.771, 20.971], [0.119, 10.108, 20.414], [0.033, 4.64, 22.632], [0.031, 7.363, 22.826], [0.041, 9.891, 22.627], [8.839, 3.679, 16.565], [1.789, 9.846, 24.583], [1.92, 9.843, 17.054], [3.534, 4.64, 22.633], [3.98, 4.683, 20.436], [0.034, 2.114, 22.825], [4.8, 1.786, 18.242], [4.875, 0.52, 19.774], [3.534, 7.361, 22.829], [8.782, 4.599, 24.587], [8.721, 9.166, 20.815], [7.039, 7.359, 22.82], [2.003, 1.132, 12.316], [7.018, 3.607, 20.115], [2.867, 6.233, 20.042], [1.788, 1.788, 24.635], [3.537, 0.642, 24.21], [1.706, 2.25, 19.228], [8.78, 7.044, 24.646], [8.835, 3.351, 21.062], [7.51, 5.762, 13.654], [2.026, 0.645, 20.473], [3.54, 9.886, 22.628], [7.035, 5.893, 24.216], [8.783, 3.229, 23.114], [5.283, 3.139, 21.033], [3.557, 9.142, 16.135], [3.501, 3.377, 18.96], [8.532, 4.804, 19.07], [7.033, 0.644, 24.214], [8.784, 8.479, 23.111], [1.672, 8.654, 20.997], [1.782, 4.596, 24.587], [8.788, 9.852, 24.579], [0.449, 3.798, 18.642], [9.955, 5.103, 17.331], [1.784, 8.477, 23.111], [10.278, 6.457, 20.075], [5.925, 0.78, 17.002], [0.401, 9.14, 18.661], [5.282, 1.792, 24.642], [5.283, 3.231, 23.114], [5.287, 8.477, 23.112], [1.778, 7.038, 24.641], [7.035, 9.889, 22.63], [0.03, 5.892, 24.217], [1.443, 7.351, 19.294], [2.813, 1.164, 17.794], [1.785, 3.23, 23.112], [3.531, 5.891, 24.219], [1.284, 6.246, 17.627], [8.782, 1.792, 24.641], [7.036, 4.637, 22.632], [3.493, 9.674, 20.466], [10.328, 1.243, 19.297], [5.84, 5.399, 19.955], [5.691, 9.042, 16.712], [4.325, 4.572, 15.616], [8.36, 1.662, 10.332], [6.303, 7.694, 12.841], [3.066, 1.882, 13.725], [3.048, 6.594, 16.055], [2.947, 8.828, 18.672], [0.967, 8.535, 15.908], [7.394, 1.488, 19.801], [0.164, 5.525, 15.323], [9.485, 7.901, 14.984], [0.608, 0.453, 13.688], [5.296, 6.883, 16.979], [4.471, 3.36, 13.878], [6.57, 4.93, 16.324], [7.716, 7.065, 19.508], [6.889, 8.491, 14.899], [4.296, 3.956, 9.521], [8.475, 1.522, 17.51]]}, "structure_after_r2SCAN": {"cell_angstrom": [10.5, 10.5, 30.0], "elements": "Si O O O O Si Si O O O Si O Si O O Si Si O Si Si O O O O O O O Si O O Si O O O O O O O Si O Si Si O O Si O Si O O O O Si O O O O Si O O O Si O O Si O O Si O O Si Si Si O Hf Hf O O O O O O O O Hf O Hf O O O O O Hf O Hf O Hf O O O O O Hf Hf O O Hf Hf O O O O O Hf Hf O O O O Hf Hf O O O O Hf Hf O O O O Hf Hf O O Hf Hf O Hf Hf O O O Hf O O Eu O O Ac O Ac O O O O Ac O O Eu Ac Ac O O Ac", "tags": "00000101101101110010101010110010110000110110010101101101111000011010010022122212111111222121212112212111221211122211112212211211122222211221221111111111111111111111", "positions_angstrom": [[2.89, 8.423, 5.929], [7.888, 6.806, 6.277], [8.286, 2.009, 7.256], [9.665, 8.575, 5.781], [4.387, 8.602, 5.354], [8.345, 4.965, 12.398], [6.776, 9.222, 8.81], [5.742, 2.139, 10.674], [4.463, 5.397, 12.338], [8.072, 8.752, 7.947], [9.631, 8.636, 11.278], [1.995, 5.043, 13.258], [1.938, 3.24, 6.996], [6.658, 10.199, 10.081], [0.368, 3.09, 14.12], [8.29, 6.586, 9.678], [1.843, 8.073, 8.47], [3.144, 2.26, 6.516], [0.456, 4.668, 13.776], [1.388, 6.0, 6.471], [6.331, 2.84, 14.331], [4.971, 0.527, 5.764], [2.905, 7.383, 12.324], [1.742, 9.541, 5.572], [7.88, 5.62, 10.946], [8.966, 5.626, 8.465], [9.537, 7.528, 10.091], [10.367, 1.566, 14.562], [0.643, 9.047, 7.929], [0.4, 2.81, 6.692], [9.832, 1.177, 10.279], [2.182, 4.626, 6.233], [2.666, 9.997, 11.813], [0.182, 1.061, 16.065], [7.006, 9.18, 5.519], [5.868, 2.868, 6.208], [1.496, 6.551, 8.002], [10.315, 5.756, 6.173], [2.038, 8.56, 11.586], [6.898, 7.628, 9.624], [8.16, 8.385, 6.352], [7.53, 2.211, 13.5], [8.693, 1.584, 14.467], [10.125, 0.452, 6.301], [8.85, 5.644, 6.842], [2.821, 2.741, 11.164], [0.329, 9.528, 6.391], [0.515, 8.348, 12.113], [4.987, 1.571, 8.268], [0.288, 1.969, 11.238], [2.119, 8.22, 10.012], [9.874, 1.693, 7.273], [9.737, 10.088, 10.617], [8.074, 3.374, 12.483], [2.157, 7.042, 5.494], [7.083, 0.951, 12.502], [6.97, 1.11, 10.899], [2.34, 5.274, 10.639], [9.957, 5.154, 12.577], [5.635, 9.435, 7.684], [4.702, 1.822, 6.675], [6.578, 3.609, 8.57], [3.113, 8.473, 7.546], [2.922, 5.751, 12.078], [8.429, 8.432, 12.304], [1.97, 3.516, 8.581], [2.746, 3.824, 9.976], [10.328, 1.296, 8.758], [8.047, 4.34, 6.378], [5.357, 2.832, 9.266], [7.188, 3.207, 7.1], [5.518, 9.542, 6.07], [3.398, 2.307, 22.415], [-0.103, 0.837, 23.808], [10.195, 4.66, 20.108], [6.893, 2.307, 22.419], [5.142, 4.794, 24.185], [5.148, 7.235, 24.236], [8.515, 6.783, 16.722], [5.149, 10.044, 24.181], [6.935, 9.509, 18.278], [6.159, 3.362, 17.885], [1.506, 3.646, 20.546], [6.679, 10.381, 20.05], [5.176, 8.946, 20.579], [-0.022, 10.28, 20.05], [-0.106, 4.835, 22.228], [-0.108, 7.558, 22.422], [-0.098, 10.086, 22.224], [8.709, 3.87, 16.184], [1.65, 10.041, 24.179], [1.743, 9.995, 16.713], [3.395, 4.835, 22.229], [3.818, 4.853, 20.052], [-0.105, 2.309, 22.422], [4.616, 1.962, 17.878], [4.733, 0.662, 19.37], [3.395, 7.556, 22.425], [8.643, 4.794, 24.183], [8.579, 9.322, 20.456], [6.9, 7.554, 22.416], [1.896, 1.265, 12.321], [6.859, 3.786, 19.784], [2.672, 6.376, 19.704], [1.649, 1.983, 24.231], [3.398, 0.837, 23.806], [1.549, 2.398, 18.863], [8.641, 7.239, 24.242], [8.693, 3.537, 20.696], [7.533, 5.808, 13.522], [1.896, 0.795, 20.081], [3.401, 10.081, 22.224], [6.896, 6.088, 23.812], [8.644, 3.424, 22.71], [5.11, 3.312, 20.661], [3.381, 9.323, 15.788], [3.334, 3.54, 18.597], [8.365, 4.942, 18.712], [6.894, 0.839, 23.81], [8.645, 8.674, 22.707], [1.537, 8.827, 20.632], [1.643, 4.791, 24.184], [8.649, 10.047, 24.175], [0.288, 3.924, 18.272], [9.811, 5.251, 17.019], [1.645, 8.672, 22.707], [10.102, 6.608, 19.71], [5.741, 0.999, 16.637], [0.275, 9.309, 18.324], [5.143, 1.987, 24.238], [5.144, 3.426, 22.71], [5.148, 8.672, 22.708], [1.639, 7.233, 24.237], [6.896, 10.084, 22.227], [-0.109, 6.087, 23.813], [1.26, 7.514, 18.974], [2.659, 1.321, 17.45], [1.646, 3.425, 22.708], [3.392, 6.086, 23.815], [1.085, 6.402, 17.346], [8.643, 1.987, 24.237], [6.896, 4.832, 22.228], [3.353, 9.828, 20.055], [10.175, 1.419, 18.995], [5.665, 5.546, 19.572], [5.537, 9.223, 16.323], [4.181, 4.741, 15.28], [8.294, 1.711, 10.245], [6.15, 7.561, 12.488], [2.935, 1.822, 13.808], [2.872, 6.791, 15.807], [2.791, 8.942, 18.308], [0.83, 8.658, 15.602], [7.242, 1.681, 19.529], [0.16, 5.612, 15.049], [9.284, 7.985, 14.71], [0.419, 0.52, 13.489], [5.159, 7.069, 16.784], [4.31, 3.422, 13.595], [6.425, 5.113, 16.08], [7.498, 7.256, 19.092], [6.678, 8.479, 14.531], [4.279, 3.986, 9.443], [8.261, 1.736, 17.239]]}, "run_times": ["melt and quench of 2 cells with the learned potential PET-MAD, 64 runs (164 atoms): 3,180 to 7,196 s each on 4 vCPUs (AMD EPYC).", "r²SCAN relaxation in VASP, 128 runs (164 atoms): 1,221 to 12,076 s each on 16 vCPUs (AMD EPYC, Intel Xeon).", "HSE06 single point in VASP, 4 runs (164 atoms): 1,514 to 2,201 s each on 16 vCPUs (AMD EPYC)."]}